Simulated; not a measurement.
{"formula": "LiSrPdP2", "space_group": "I-4m2", "property": "Bader charges", "method": {"name": "r²SCAN, with Bader's analysis of the density", "program": "our DFT code", "known_error": "In our tests on over 100 crystals, our DFT code's and VASP's mean charges of an element differed by 0.01 e in the median, and by about 0.3 e at most, in perchlorates, where our DFT code's match a calculation with all the electrons."}, "notes": ["A Bader charge is not an oxidation state: in a salt it's usually smaller, and in an alloy it also counts how the atoms share the space.", "Our own script averages the atoms' charges, and gives any maximum of the density on a bond between two like atoms of a non-metal or metalloid to those atoms.", "Electrons between the atoms, as in an electride, count as an atom's unless the density has a maximum there."], "structure": {"cell": {"a": 4.179, "c": 10.057}, "sites": [["Li", "2a", 0, 0, 0], ["Sr", "2c", 0, 0.5, 0.25], ["Pd", "2b", 0, 0, 0.5], ["P", "4f", 0, 0.5, 0.6381]], "relaxed_in": "r²SCAN", "starting_structure": "a calculated one from the Open Quantum Materials Database"}, "values": {"mean_charges_e": {"Li": 0.86, "Sr": 1.39, "Pd": -0.42, "P": -0.92}, "mean_basin_volumes_Å3": {"Li": 3.3, "Sr": 17.4, "Pd": 20.8, "P": 23.2}}, "ground_state": {"method": "r²SCAN", "program": "our DFT code", "energy_above_hull_meV_per_atom": 0, "magnetic_order": "none"}, "run_times": {"this_property": ["Our DFT code, r²SCAN single point with Bader charges (5 atoms, 972 k-points): 19 s on 4 vCPUs (Intel Xeon)."]}}